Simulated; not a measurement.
{"formula": "CdZnCl4", "space_group": "C2/m", "property": "effective masses", "method": {"name": "r²SCAN+rVV10 without spin–orbit coupling or phonons, as the bare bands' conductivity masses, averaged over each edge's carriers at 300 K", "program": "The DFT code and BoltzTraP2 26.3.1", "known_error": "In our tests against HSE06 with spin–orbit coupling, r²SCAN's mean masses were 8% off for the electrons of 12 semiconductors and 13% off for the holes of nine, which were mostly too light."}, "notes": ["The layers lie in the bc plane.", "A carrier's mass is the harmonic mean over directions.", "The distance to the next band is the least at one k-point, among the states within 0.1 eV of the edge.", "Coordinates of k are in the reciprocal axes of the conventional cell.", "The remaining notes are on the crystal's structure and ground state.", "The gap of a halide in r²SCAN+rVV10 is typically 25 to 35% too narrow, by our tests."], "caution": "Some of these results are doubtful; see the notes after them.", "values": {"electron_mass_mₑ": 0.38, "electron_masses_by_direction_mₑ": {"along c": 0.35, "along b": 0.36, "normal to the bc plane": 0.46}, "electron_mass_within_layers_mₑ": 0.36, "electron_density_of_states_mass_mₑ": 0.38, "effective_density_of_conduction_states_at_300_K_per_cm3": 5.9e+18, "conduction_bottom_at": "Γ", "distance_to_the_next_conduction_band_eV": 0.75, "hole_mass_mₑ": 2.2, "hole_masses_by_direction_mₑ": {"at 2° from c": 1.4, "along b": 2.2, "at 2° from the normal to the bc plane": 5.4}, "hole_mass_within_layers_mₑ": 1.7, "hole_density_of_states_mass_mₑ": 10, "effective_density_of_valence_states_at_300_K_per_cm3": 8.1e+20, "valence_top_at": "zone-boundary point k = (1, 0, 0)", "distance_to_the_next_valence_band_eV": 0.0}, "structure": {"cell": {"a": 13.22, "b": 3.674, "c": 6.416, "beta": 118.45}, "sites": [["Cd", "2a", 0, 0, 0], ["Zn", "2d", 0, 0.5, 0.5], ["Cl", "4i", 0.119, 0, 0.7688], ["Cl", "4i", 0.3787, 0, 0.6928]], "relaxed_in": "r²SCAN+rVV10", "starting_structure": "a calculated one from the Alexandria database"}, "ground_state": {"method": "r²SCAN+rVV10", "program": "dft", "energy_above_hull_meV_per_atom": 22, "magnetic_order": "none"}, "notes_on_the_results": {"notes": ["HSE06 puts the valence top near k = (0.44, 0.19, −0.18), so the holes' masses may differ from these."]}, "run_times": {"this_property": ["r²SCAN+rVV10 single point with band energies, 2 runs (6 atoms, 72 k-points): 5 s (bands at 1 k-point) and 15 s (bands at 112 k-points) on 4 vCPUs (Intel Xeon).", "r²SCAN+rVV10 single point with band energies, 4 runs (6 atoms, 72 k-points): from 4 s (bands at 320 k-points) to 10 s (bands at 270 k-points) on 16 vCPUs, summing to 28 s.", "BoltzTraP2, band interpolation and Boltzmann transport (6 atoms, 6 bands, 644 irreducible k-points): 7 s on 4 vCPUs (AMD EPYC).", "Together these used 9.3 vCPU-minutes."]}}